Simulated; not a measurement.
{"formula": "NdRhSi3", "space_group": "I4mm", "property": "surface energy and work function", "of": {"face": "(1 0 1)", "terminations": ["Nd, with Si at 0.92 Å beneath it as cut", "Si, with Si at 0.59 Å and Rh at 1.52 Å beneath it as cut"]}, "method": {"name": "r²SCAN on a slab", "program": "our DFT code", "known_error": "In our r²SCAN tests, work functions were 0.2 eV too low on average and up to 0.7 (37 faces of 16 crystals), and five elements' mean surface energies within 21% of measurement; compounds' are untested."}, "notes": ["The surface stress is rough: in our test on one face of a metal, it went from 0.8 to 1.9 N/m with the mesh and the thickness.", "The cut breaks 26.6 Nd–Si (3.10 to 3.34 Å), 8.9 Nd–Rh (3.35 Å), 4.4 Rh–Si (2.36 Å) and 4.4 Si–Si (2.58 Å) bonds per nm², for the two new faces together.", "The slab's two sides differ, so its energy and stress are their means, and any pair of numbers is in the order of the terminations.", "The slab is bare and stoichiometric. A learned potential (PET-OMat) chose its cut and starting positions, from which r²SCAN relaxed it, with its middle held. A reconstruction may have been missed, and no other thickness was tried.", "The remaining notes are on the crystal's structure and ground state.", "Nd is calculated as trivalent, with its 4f electrons held in the core, so their moment and levels are left out. Its PAW file is pslibrary's, regenerated with an added f projector that was set by agreement with VASP."], "structure": {"cell": {"a": 4.226, "c": 9.814}, "sites": [["Nd", "2a", 0, 0, 0], ["Rh", "2a", 0, 0, 0.3448], ["Si", "2a", 0, 0, 0.5856], ["Si", "4b", 0, 0.5, 0.2366]], "relaxed_in": "r²SCAN", "starting_structure": "a calculated one from the Materials Project", "slab": {"atoms": 20, "thickness_A": 15.5, "surface_cell": {"a": 4.23, "b": 5.75, "gamma": 111.6}}}, "values": {"mean_surface_energy_J_per_m2": 1.42, "work_function_eV": [2.3, 4.85], "mean_tensile_surface_stress_averaged_over_directions_N_per_m": 1.4, "outer_atoms_move_out_from_slab_middle_A": [{"Nd": -0.27}, {"Si": -0.12}]}, "ground_state": {"method": "r²SCAN", "program": "our DFT code", "energy_above_hull_meV_per_atom": 0, "magnetic_order_without_4f_moments": "none"}, "notes_on_the_results": {"notes": ["Another cut of this face gives 1.39 J/m², as the mean of its two sides."]}, "run_times": {"this_property": ["The learned potential PET-OMat, first guess at the structure, which DFT may not use (5 atoms): 8 s on 4 vCPUs (AMD EPYC).", "The learned potential PET-OMat, screening and relaxations of candidate slabs, 3 runs (at most 112 atoms): from 36 s (1 face) to 2.1 min (12 faces) on 16 vCPUs (AMD EPYC), summing to 3.4 min.", "Our DFT code, r²SCAN relaxation in a fixed cell, 4 runs (cell with vacuum): from 17 s (15 atoms, 81 k-points, 5 steps) to 82 s (40 atoms, 35 k-points, 5 steps) on 16 vCPUs (AMD EPYC), summing to 2.8 min.", "Our DFT code, r²SCAN single point, 5 runs: from 31 s (5 atoms, 2,418 k-points) to 1.8 min (40 atoms, 70 k-points, cell with vacuum) on 16 vCPUs (AMD EPYC), summing to 4.2 min.", "Our DFT code, r²SCAN single point, 3 runs: from 34 s (15 atoms, 169 k-points, cell with vacuum) to 55 s (5 atoms, 2,873 k-points) on 4 vCPUs (AMD EPYC), summing to 2.2 min.", "Together these used 2.9 vCPU-hours.", "These runs were for 4 cuts of its faces together."]}}